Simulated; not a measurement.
{"formula": "Mn3CrTe4", "space_group": "P-3m1", "property": "magnetic moments under pressure", "method": {"name": "r²SCAN, from cells of slightly less and more volume with the shape and atoms relaxed, at 0 K", "program": "dft", "known_error": "In our tests of r²SCAN on three strongly magnetic metals, the net moment's fall with pressure was within 12% of the measured one in two of them, but three times too small in YFe₂, and in 29 crystals whose d ln m/d ln V was 1 or more, another meta-GGA found no magnetic order in half, and typically differed by a factor of two in the rest."}, "notes": ["r²SCAN can give V, Cr or Mn moments that are too large, or that the real metal lacks, and may then make it far too soft. In one test, on ten metals in which a third or more of the atoms were of those elements and had at least 1 μB, three bulk moduli were 24 to 43% below the measured ones, and the rest within 18%.", "The values leave out spin–orbit coupling.", "The remaining notes are on the crystal's structure and ground state.", "r²SCAN can give a metal moments that are too large, or that the real one lacks, and can choose the wrong order.", "r²SCAN's large moments on Mn made several metals' volumes over 5% too large in our tests.", "r²SCAN puts the magnetic metals Cr, Fe and Co too low in energy beside many of their compounds, so this crystal's energy above the hull may be too high."], "caution": "Some of these results are doubtful; see the notes after them.", "structure": {"cell": {"a": 4.117, "c": 13.09}, "sites": [["Mn", "1a", 0, 0, 0], ["Mn", "2c", 0, 0, 0.2528], ["Cr", "1b", 0, 0, 0.5], ["Te", "2d", "1/3", "2/3", 0.1263], ["Te", "2d", "1/3", "2/3", 0.6207]], "relaxed_in": "r²SCAN", "starting_structure": "a calculated one from the Materials Project"}, "values": {"log_moment_slope_with_log_volume": 0.31, "hydrostatic_bulk_modulus_GPa": 54.5}, "ground_state": {"method": "r²SCAN", "program": "dft", "energy_above_hull_meV_per_atom": 77, "magnetic_order": "ferrimagnetic"}, "notes_on_the_results": {"notes": ["With 2% less and more volume (steps of 0.02 in ln V), and the shape and atoms relaxed, in the same magnetic order, the pressure changes by +1.13 and −1.05 GPa, which is a bulk modulus of 54.5 GPa. Each 1% of volume changes a by 0.34% and c by 0.33%.", "The integral of the spin density's size, which is 2.24 μB per atom, changes by −0.64% when squeezed and by +0.61% when stretched, so d ln m/d ln V is 0.31. The net moment doesn't change.", "Its elastic constants didn't settle whether the structure is mechanically stable, and these results are for it with its symmetry kept."]}, "run_times": {"this_property": ["r²SCAN relaxation in a fixed cell, 5 runs (8 atoms, 576 k-points, spin-polarised): from 9 s to 25 s (both of those: 2 steps) on 16 vCPUs, summing to 91 s."]}}